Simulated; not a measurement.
{"formula": "ScPt9Sn2", "space_group": "P4/mmm", "property": "Mössbauer parameters", "of": {"nucleus": "119Sn"}, "method": {"name": "r²SCAN", "program": "dft", "known_error": "In our tests its isomer shifts missed 27 measured ones by 0.12 mm/s on average, and its splittings were typically a quarter off, and too large for tin(II)."}, "notes": ["The parameters are for atoms at rest. Velocities are for the γ ray of 23.87 keV. The splitting has the sign of eQVzz, for the excited level's tabulated quadrupole moment Q of −132 mb (Stone, IAEA, INDC(NDS)-0833, 2021).", "The isomer shift is against CaSnO₃ or SnO₂, from the density at the nucleus by a straight line that is fitted to the measured shifts of 27 sites. How well it ranks similar crystals hasn't been tested.", "Spin–orbit coupling is left out, which can move the gradients at and beside Pt and Sn. In our tests it moved some heavy elements' by next to nothing, and Bi's in Bi₂Se₃ by over half."], "values": {"sites": {"Sn": {"isomer_shift_mm_per_s": 1.44, "quadrupole_splitting_mm_per_s": -0.09, "Vzz_1e21_V_per_m2": 1.06, "asymmetry": 0, "Vzz_axis": "along c"}}}, "structure": {"cell": {"a": 4.004, "c": 12.062}, "sites": [["Sc", "1a", 0, 0, 0], ["Pt", "1c", 0.5, 0.5, 0], ["Pt", "2e", 0, 0.5, 0.5], ["Pt", "2h", 0.5, 0.5, 0.3329], ["Pt", "4i", 0, 0.5, 0.163], ["Sn", "2g", 0, 0, 0.3305]], "relaxed_in": "r²SCAN", "starting_structure": "a calculated one from the Alexandria database"}, "ground_state": {"method": "r²SCAN", "program": "dft", "energy_above_hull_meV_per_atom": 1, "magnetic_order": "none"}, "notes_on_the_results": {"notes": ["By Löwdin's projections, Sn's valence shell holds 1.46 s and 2.59 p electrons, of which the p orbital along the axis of Vzz holds 0.86 electrons, and the two across it 0.86 each on average. These counts move charge from anions to cations, so they compare only between sites with like neighbours, and to about 0.03 electron. In our tests an imbalance of under 0.2 electron followed the gradient poorly. In a few test crystals an s electron was worth about +3.6 mm/s of shift, and a p electron −0.4."]}, "run_times": {"this_property": ["r²SCAN single point with electric field gradients (12 atoms, 968 k-points): 13 s on 16 vCPUs (AMD EPYC).", "r²SCAN single point with electric field gradients (12 atoms, 432 k-points): 24 s on 4 vCPUs (AMD EPYC).", "r²SCAN single point (12 atoms, 432 k-points): 40 s on 4 vCPUs (AMD EPYC).", "Together these used 7.7 vCPU-minutes."]}}